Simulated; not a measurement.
{"subject": "A step of wet etching: the Ge–H bond of GeH(SiH₃)₂–H, attacked in water by OH⁻, with 3 further water molecules", "context": "The cluster is a free molecule that stands for one site of SiGe, with no lattice to hold it. The etchant is met in TMAH, KOH and ammonia baths. Clusters and etchants are crossed systematically, so this needn't be a workable etch, and one step's rate isn't a film's etch rate.", "cluster_smiles": "[SiH3][GeH:1]([SiH3])[H:2]", "etchant_smiles": "[OH-:3]", "numbered_atoms": "1 is the centre, 2 leaves it, and 3 or an atom like it attacks. Protons on N, O, S and halogens are free to move, so the names are of the starting forms.", "total_charge": -1, "method": {"search": "A learned potential (OrbMol-v2), with a correction for the solvent that we fitted to DFT, searched at random for the complexes, intermediates and saddles, with protons passing directly or by way of the other molecules. It kept only paths on which the named etchant breaks the named bond, though a water may bind the centre too, and which leave the cluster's other bonds whole. So an attack by another of the molecules, on another bond or on a capping group may be faster. Most of that search ran on a quicker network that we taught to copy the potential, which then refined the lowest. All structures are closed shells, so no path by way of radicals, or of the solid's own electrons and holes, was searched.", "structures_and_vibrations": "B3LYP-D4 in PySCF, in a C-PCM continuum of water with SMD's radii (but at least 2 Å for metals), then converged the lowest candidates, followed each saddle downhill to both its ends by relaxations in short steps, and gave the vibrations, by differences of its forces. Its basis is def2-SVP on H to F, and def2-TZVP on heavier atoms without the main groups' f functions, with diffuse functions on N, chalcogens and halogens. Every structure, vibration and energy here is from DFT or beyond. ", "energies": "Final energies are single points by PySCF, in the def2-TZVPD basis with density fitting, in SMD's continuum of water at 25 °C, with SMD18's radii for Br and I and at least 2 Å for each metal. Elements past Kr have def2's scalar-relativistic core potentials, and there is no other relativity, no spin–orbit coupling and no counterpoise correction. The second continuum is C-PCM, with 1.2 times the van der Waals radii (1.32 Å for H, and at least 2.4 Å for metals) and no surface tensions. The values in a vacuum are on the same structures. There most ions with two or more negative charges don't bind their last electrons, which only the basis holds in. CCSD(T) is a composite estimate of its basis limit in a vacuum, with ωB97M-V's solvation energy added: Hartree–Fock in quadruple zeta, MP2's correlation extrapolated from triple and quadruple zeta (both by PySCF), and Psi4's DLPNO-CCSD(T) less its local MP2 in triple zeta, with its normal cut-offs, but for a tight one on pairs and looser ones on triples. The bases are jun-cc-pV(n+d)Z for H, B to F and Al to Cl, cc-pwCVnZ for the d block, and aug-cc-pwCVnZ less its highest diffuse shell for the heavier p block, with core potentials from Cu on. The d block's outer cores and the heavier p block's d shells are correlated, and other cores are frozen. On 14 small reactions of ours, the local approximation was 0.014 eV (0.6% of their mean size) from canonical CCSD(T) on average, and at most 0.04 eV (3%), and bound every complex a little too weakly.", "charges_and_bond_orders": "Charges, Wiberg's bond orders (both in intrinsic atomic orbitals) and frontier levels are ωB97M-V's in SMD. Atoms are numbered by their lines in that point's own structure, and angles are in degrees.", "free_energies": "A free energy adds to each method's energy the zero-point and thermal terms of a rigid rotor and harmonic oscillator, with Grimme's free-rotor entropy for soft modes, at 1 mol/L. Each state is the lowest arrangement that was found for it, with no symmetry number or entropy of conformers, so values are for one bond. Changes of conformer and of hydrogen bonds, the moves of protons away from an intermediate's centre or within the reactants' and products' complexes, and a metal's uptake of water are all taken to be fast.", "barriers_and_rates": "The barrier is the largest rise in free energy along the path, from the separate reactants, their complex, or any intermediate that is reached before that rise's top. B3LYP-D4, with estimated thermal terms, judges which minima off the path are so reached. But where such a minimum seemed deep enough to raise the barrier, and its way in lay within about 30 kJ/mol of that top, ωB97M-V at 25 °C settles it for all methods. Every method's barrier is along the path that is lowest by ωB97M-V, which needn't be its own lowest. Rates are Eyring's, with no tunnelling or recrossing. The continuum is that of pure water at 25 °C at every temperature, which is a rough stand-in for a hot or concentrated bath, and its own entropy is counted in the energy. Bringing molecules together costs a gas's entropy here, so a barrier from the separate reactants probably grows too fast with temperature, by roughly 15 kJ/mol in 100 K, and these rates give no reliable activation energy."}, "known_errors": "These calculations missed their check against measurements, in every method. On 31 measured rates of molecules in water, ωB97M-V's barriers are 13 kJ/mol (17%) off on average, which is over a hundredfold in rate. It orders 49 of 53 clearly different pairs of molecules' rates rightly, but its differences are about as far off as the measured ones are large. Against 19 etch rates of Si, Ge and their compounds, each taken as one site's barrier, it's 27 kJ/mol (30%) off, and orders only 16 of 21 clear pairs rightly, so it doesn't predict selectivities. Its 22 activation energies are 30 kJ/mol (51%) too low on average. No molecule tested an oxidation, fluoride's attack on Si, or any bond of Si or Ge but Si–O, and nothing tested HfO₂, ZrO₂, a low-k film or any III–V compound but AlN. For bonds of Ge, ωB97M-V rightly makes SiGe slower than Si in TMAH, but with a barrier 40 kJ/mol (46%) too high. That of Ge in H₂O₂ is 57 (83%) too high, which wrongly makes it slower than Si there, though it really etches far faster. Water's own path also runs in such a bath, so a barrier above water's doesn't mean that this etchant slows the step. In our own tests, three new searches in place of the one, with an earlier and less thorough way of following them up, moved 102 barriers by 4 kJ/mol (6%) on average, 13 of them by over 10, and by at most 26. Converging and vibrating the structures again in a triple-zeta basis on every atom moved 21 smaller cases' barriers by 1.2 kJ/mol (1.4%) on average, and by at most 4. The forces leave out the grid's response. Adding it, on a finer grid, moved 34 structures' free energies by 0.3 kJ/mol on average (0.4% of a typical barrier), and by at most 3.", "separate_reactants": {"about": "The zero of every level is the cluster alone at 1 mol/L, and the etchant together with its waters at 1 mol/L, each in the continuum.", "cluster": {"centre": "Ge2", "centre's_charge": 0.05, "centre's_neighbours": [{"atoms": "Ge2–H7", "group": "H, which leaves", "length_ang": 1.545, "bond_order": 0.97, "charge": -0.07}, {"atoms": "Ge2–Si1", "group": "SiH₃", "length_ang": 2.391, "bond_order": 1.0, "charge": 0.44, "angle_from_the_leaving_atom": 109}, {"atoms": "Ge2–Si3", "group": "SiH₃", "length_ang": 2.391, "bond_order": 1.0, "charge": 0.44, "angle_from_the_leaving_atom": 109}, {"atoms": "Ge2–H8", "group": "H", "length_ang": 1.545, "bond_order": 0.97, "charge": -0.07, "angle_from_the_leaving_atom": 107}], "highest_filled_eV": -9.633, "lowest_empty_eV": 1.108}, "etchant_with_its_waters": {"molecules": "OH⁻ + 3 H₂O", "highest_filled_eV": -9.85}}, "mechanism": "direct: no adduct of the new group was found to lie on the path", "lowest_path_found": [{"point": "the reactants' complex", "molecules": "GeSi₂H₈ + OH⁻ + 3 H₂O", "free_energy_at_25_C_kJ_per_mol": {"ωB97M-V": 33.9, "PBE0-D3(BJ)": 33.8, "r²SCAN-D4": 33.7, "LC-ωPBE-D3(BJ)": 34.9, "CCSD(T)": 35.8, "ωB97M-V in C-PCM": 43.4}, "energy_without_thermal_terms_by_ωB97M-V_kJ_per_mol": -22.4, "centre": "Ge2", "centre's_charge": 0.05, "centre's_neighbours": [{"atoms": "Ge2–H4", "group": "H, which leaves", "length_ang": 1.547, "bond_order": 0.97, "charge": -0.07}, {"atoms": "Ge2–Si1", "group": "SiH₃", "length_ang": 2.391, "bond_order": 1.0, "charge": 0.44, "angle_from_the_leaving_atom": 108}, {"atoms": "Ge2–Si3", "group": "SiH₃", "length_ang": 2.39, "bond_order": 1.0, "charge": 0.43, "angle_from_the_leaving_atom": 109}, {"atoms": "Ge2–H12", "group": "H", "length_ang": 1.544, "bond_order": 0.96, "charge": -0.07, "angle_from_the_leaving_atom": 107}]}, {"point": "saddle 1", "what": "Between the two ends of its descents, Ge2–O8 forms, Ge2–H4 breaks and H16 moves from O5 to H4.", "unstable_mode_per_cm": "1166i", "that_mode_mostly_changes": ["O5–H16", "H4–H16"], "free_energy_at_25_C_kJ_per_mol": {"ωB97M-V": 125.5, "PBE0-D3(BJ)": 119.6, "r²SCAN-D4": 113.2, "LC-ωPBE-D3(BJ)": 129.9, "CCSD(T)": 139.5, "ωB97M-V in C-PCM": 128.1}, "energy_without_thermal_terms_by_ωB97M-V_kJ_per_mol": 79.7, "centre": "Ge2", "centre's_charge": 0.43, "centre's_neighbours": [{"atoms": "Ge2–H4", "group": "H₂, which leaves", "length_ang": 2.223, "bond_order": 0.17, "charge": -0.34}, {"atoms": "Ge2–Si1", "group": "SiH₃", "length_ang": 2.386, "bond_order": 0.97, "charge": 0.41, "angle_from_the_leaving_atom": 74}, {"atoms": "Ge2–Si3", "group": "SiH₃", "length_ang": 2.386, "bond_order": 0.97, "charge": 0.41, "angle_from_the_leaving_atom": 74}, {"atoms": "Ge2–O8", "group": "OH", "length_ang": 1.903, "bond_order": 0.6, "charge": -0.94, "hydrogen_bonds_accepted": 0, "angle_from_the_leaving_atom": 179}, {"atoms": "Ge2–H12", "group": "H", "length_ang": 1.539, "bond_order": 0.94, "charge": -0.09, "angle_from_the_leaving_atom": 83}], "other_changing_bonds": [{"atoms": "H4–H16", "length_ang": 1.025, "bond_order": 0.46}, {"atoms": "O5–H16", "length_ang": 1.231, "bond_order": 0.42}]}, {"point": "the products' complex", "molecules": "GeSi₂H₇O⁻ + H₂ + 3 H₂O", "free_energy_at_25_C_kJ_per_mol": {"ωB97M-V": 24.5, "PBE0-D3(BJ)": 28.2, "r²SCAN-D4": 16.3, "LC-ωPBE-D3(BJ)": 28.1, "CCSD(T)": 23.8, "ωB97M-V in C-PCM": 23.0}, "energy_without_thermal_terms_by_ωB97M-V_kJ_per_mol": -3.8, "centre": "Ge2", "centre's_charge": 0.49, "centre's_neighbours": [{"atoms": "Ge2–H4", "group": "H₂, which leaves", "length_ang": 3.353, "bond_order": 0, "charge": -0.01}, {"atoms": "Ge2–Si1", "group": "SiH₃", "length_ang": 2.407, "bond_order": 0.95, "charge": 0.38}, {"atoms": "Ge2–Si3", "group": "SiH₃", "length_ang": 2.406, "bond_order": 0.95, "charge": 0.38}, {"atoms": "Ge2–O5", "group": "O", "length_ang": 1.784, "bond_order": 0.87, "charge": -0.96, "hydrogen_bonds_accepted": 3}, {"atoms": "Ge2–H12", "group": "H", "length_ang": 1.558, "bond_order": 0.91, "charge": -0.12}], "imaginary_modes_counted_as_real_per_cm": ["15i"]}], "barrier": {"at_25_C_kJ_per_mol": {"ωB97M-V": 125.5, "PBE0-D3(BJ)": 119.6, "r²SCAN-D4": 113.2, "LC-ωPBE-D3(BJ)": 129.9, "CCSD(T)": 139.5, "ωB97M-V in C-PCM": 128.1}, "range_over_the_methods_kJ_per_mol": 26.3, "that_range_as_percent_of_ωB97M-V's_barrier": 21, "by_ωB97M-V_it_runs": "from the separate reactants to saddle 1", "its_parts_by_ωB97M-V_kJ_per_mol": {"energy_in_a_vacuum": 38.6, "the_continuum": 41.1, "zero_point_energy": -5.1, "thermal_enthalpy": 0.8, "minus_T_times_entropy": 50.1}, "the_same_rise_by_the_structures'_B3LYP-D4_kJ_per_mol": 132.8}, "rates": [{"celsius": 25, "barrier_by_ωB97M-V_kJ_per_mol": 125.5, "log10_of_the_rate_per_second_with_1_mol_per_L_of_etchant": {"ωB97M-V": -9.2, "PBE0-D3(BJ)": -8.2, "r²SCAN-D4": -7.0, "LC-ωPBE-D3(BJ)": -10.0, "CCSD(T)": -11.6, "ωB97M-V in C-PCM": -9.6}, "log10_of_the_dilute_rate_constant_from_the_separate_reactants_by_ωB97M-V_L_per_mol_s": -9.2}, {"celsius": 80, "barrier_by_ωB97M-V_kJ_per_mol": 134.6, "log10_of_the_rate_per_second_with_1_mol_per_L_of_etchant": {"ωB97M-V": -7.0, "PBE0-D3(BJ)": -6.2, "r²SCAN-D4": -5.2, "LC-ωPBE-D3(BJ)": -7.7, "CCSD(T)": -9.1, "ωB97M-V in C-PCM": -7.4}}], "net_reaction": {"about": "That bond's reaction with the neutral reagent, between separate molecules in the continuum with no explicit water, each at 1 mol/L but for water, which is pure. Against eight measured equilibria, ωB97M-V's net reactions are 28 kJ/mol (109%) too favourable for the four in which HF replaces a borate's OH, and 6 (47%) off on average for the rest.", "smiles": "O + [SiH3][GeH2][SiH3] >> [H][H] + [OH][GeH]([SiH3])[SiH3]", "free_energy_at_25_C_kJ_per_mol": {"ωB97M-V": 11.5, "PBE0-D3(BJ)": 16.5, "r²SCAN-D4": 6.6, "LC-ωPBE-D3(BJ)": 15.7, "CCSD(T)": 15.6, "ωB97M-V in C-PCM": 8.3}, "energy_without_thermal_terms_by_ωB97M-V_kJ_per_mol": 24.3}, "other_saddles_or_held_points": {"about": "These are the structures' own B3LYP-D4 energies, with no thermal terms, above the reactants' complex. None is on the paths above.", "list": [{"between": ["the products' complex", "an intermediate with the bond broken and a new group on the centre"], "is_a_saddle": true, "energy_kJ_per_mol": 93.7, "changing_bonds_ang": ["H–H 1.07", "O–H 1.19"]}, {"between": ["the reactants' complex", "an adduct"], "is_a_saddle": true, "energy_kJ_per_mol": 94.0, "changing_bonds_ang": ["Ge–Si 2.53", "Ge–O 2.23"]}, {"between": ["the reactants' complex", "an intermediate with the bond broken and a new group on the centre"], "is_a_saddle": true, "energy_kJ_per_mol": 107.3, "changing_bonds_ang": ["Ge–H 2.17"]}, {"between": ["an intermediate with the bond broken and a new group on the centre", "an adduct"], "is_a_saddle": false, "energy_kJ_per_mol": 114.2, "changing_bonds_ang": ["Ge–H 3.51"]}]}, "starts_in_the_search": 8913, "series": ["Ge–H, with H or SiH₃ on the centre, in which what changes is the number of SiH₃ groups on the centre", "MH–H with two M′H₃ groups, in which what changes is the elements M and M′", "GeH(SiH₃)₂–H with each etchant"], "structures_ang": {"the separate cluster": ["Si -1.481 -1.152 -0.720", "Ge -0.502 0.791 0.270", "Si 1.864 0.550 0.514", "H -1.223 -2.344 0.131", "H -2.951 -0.991 -0.875", "H -0.888 -1.396 -2.061", "H -0.806 2.025 -0.609", "H -1.141 1.042 1.655", "H 2.465 1.764 1.126", "H 2.170 -0.618 1.382", "H 2.494 0.328 -0.813"], "the reactants' complex": ["Si -1.206 2.002 1.284", "Ge -1.051 -0.355 1.653", "Si -2.042 -1.602 -0.130", "H -1.794 -0.694 2.966", "O 0.034 1.137 -2.802", "O 2.426 1.243 0.665", "O 1.896 -0.136 -1.493", "O 1.557 -2.504 -0.439", "H -2.628 2.423 1.395", "H -0.413 2.757 2.289", "H -0.721 2.363 -0.072", "H 0.422 -0.774 1.852", "H -3.493 -1.281 -0.198", "H -1.423 -1.253 -1.431", "H -1.899 -3.064 0.099", "H -0.374 1.722 -2.147", "H 2.224 0.705 -0.175", "H 2.032 0.727 1.383", "H 2.701 -0.151 -2.031", "H 1.689 -1.584 -0.853", "H 0.763 0.645 -2.289", "H 1.300 -2.323 0.476"], "saddle 1": ["Si 0.111 2.336 1.212", "Ge -0.273 1.085 -0.783", "Si -2.429 0.086 -1.000", "H -0.443 -0.368 0.891", "O 1.030 -2.076 0.882", "O 0.354 -3.173 -1.484", "O 3.274 -0.619 1.199", "O -0.116 2.319 -2.223", "H -1.050 2.203 2.130", "H 0.307 3.789 0.936", "H 1.329 1.847 1.913", "H 0.899 0.183 -1.210", "H -2.310 -1.373 -1.263", "H -3.210 0.280 0.250", "H -3.213 0.680 -2.121", "H 0.218 -1.151 0.901", "H 0.599 -2.790 -0.596", "H -0.481 -2.736 -1.710", "H 0.792 -2.615 1.653", "H 2.450 -1.173 1.107", "H 2.948 0.251 1.473", "H -0.787 3.015 -2.157"], "the products' complex": ["Si 2.470 1.010 -1.228", "Ge 0.485 -0.282 -0.803", "Si 1.060 -2.492 -0.047", "H -2.566 -1.559 -0.250", "O -0.523 0.544 0.415", "O -2.739 1.593 -0.478", "O 0.551 2.682 1.454", "O -1.193 -0.934 2.454", "H 3.269 0.399 -2.327", "H 2.133 2.404 -1.627", "H 3.333 1.072 -0.018", "H -0.316 -0.402 -2.135", "H 1.823 -2.423 1.228", "H 1.919 -3.176 -1.054", "H -0.143 -3.337 0.178", "H 0.547 3.342 0.746", "H -2.520 2.514 -0.680", "H -1.868 1.189 -0.149", "H 0.139 1.855 1.037", "H -3.099 -2.055 -0.473", "H -1.825 -1.578 2.105", "H -0.937 -0.368 1.651"]}, "run_times": ["search by a learned potential (OrbMol-v2) plus a model of solvation, 4 runs (11 to 22 atoms): 15 to 1,190 s each on 16 vCPUs (AMD EPYC).", "convergence of saddles, with the descents to their ends, by B3LYP-D4 in C-PCM water, in PySCF, 6 runs (22 atoms): 354 to 1,733 s each on 8 vCPUs (AMD EPYC, Intel Xeon).", "relaxation of the lowest candidates by B3LYP-D4 in C-PCM water, in PySCF, 2 runs (22 atoms): 389 to 433 s each on 8 vCPUs (AMD EPYC, Intel Xeon).", "vibrations by B3LYP-D4 in C-PCM water, in PySCF, 3 runs (22 atoms): 572 to 684 s each on 16 vCPUs (AMD EPYC).", "relaxation of the lowest candidates by B3LYP-D4 in C-PCM water, in PySCF, 5 runs (2 to 12 atoms): 12 to 108 s each on 4 vCPUs (AMD EPYC).", "vibrations by B3LYP-D4 in C-PCM water, in PySCF, 5 runs (2 to 12 atoms): 4 to 249 s each on 4 vCPUs (AMD EPYC).", "search by a learned potential (OrbMol-v2) plus a model of solvation, 2 runs (2 to 3 atoms): 10 to 13 s each on 4 vCPUs (AMD EPYC).", "def2-TZVPD single points in PySCF, in four functionals in SMD water, and in ωB97M-V also in C-PCM and a vacuum, 8 runs (2 to 22 atoms): 5 to 566 s each on 4 vCPUs (AMD EPYC)."]}